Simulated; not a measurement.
{"formula": "Ni5Pd", "space_group": "Cmmm", "property": "relaxed structure and formation energy", "method": {"name": "r²SCAN", "program": "dft", "known_error": "On magnetic metals in our tests, it missed measured formation enthalpies by 0.08 eV per atom and volumes by 2% on average. Its competing phases and elements may have used one too. Put on one zero, their energies agreed within 0.13 meV per atom in nine of ten, but about one magnetic run in fifty ended in another state."}, "notes": ["A learned potential took the relaxation's first steps, and DFT finished it. No distortion of lower symmetry was looked for, except any that an order of spins or orbitals brings, so the crystal may be unstable against one.", "The hull is built from a list of measured and predicted phases of these elements, in the same method. Most of those were relaxed by a learned potential and then loosely by DFT, which in a few left the potential's cell as it was.", "In our tests the cohesive energies of 22 transition metals missed by 0.4 eV per atom on average, and a compound carries its elements' errors in proportion.", "The states at the Fermi level are averaged over about 0.1 eV.", "A label such as Ni1 counts that element's sites, in the structure's order.", "The formation energy is relative to ferromagnetic fcc Ni and fcc Pd (ferromagnetic in r²SCAN, unlike the real metal; the moments lower it by about 10 meV per atom).", "Our list of phases has no other structure of this formula, so none was compared.", "r²SCAN can give a metal moments that are too large, or that the real one lacks, and can choose the wrong order."], "structure": {"cell": {"a": 3.57, "b": 10.667, "c": 3.571}, "sites": [["Ni", "2a", 0, 0, 0], ["Ni", "4i", 0, 0.3283, 0], ["Ni", "4j", 0, 0.172, 0.5], ["Pd", "2c", 0.5, 0, 0.5]], "relaxed_in": "r²SCAN", "before_relaxation": {"source": "a calculated one from the Alexandria database", "space_group": "Cmmm", "cell": {"a": 3.612, "b": 10.775, "c": 3.611}, "sites": [["Ni", "2a", 0, 0, 0], ["Ni", "4i", 0, 0.3284, 0], ["Ni", "4j", 0, 0.1717, 0.5], ["Pd", "2c", 0.5, 0, 0.5]]}}, "values": {"formation_energy_eV_per_atom": 0.028, "energy_above_hull_meV_per_atom": 33, "cohesive_energy_eV_per_atom": 4.53, "band_gap_eV": 0.0, "states_at_fermi_level_per_eV_per_atom": 1.23, "unenhanced_sommerfeld_coefficient_mJ_per_K2_per_mol_of_atoms": 2.91, "density_g_per_cm3": 9.77, "volume_Å3_per_atom": 11.33, "magnetic_order": "ferromagnetic", "kind_of_order_is_decided_in_this_method": true, "net_moment_μB_per_formula_unit": 4.15, "dimensions_of_bonding": 3, "is_polar": false, "nearest_neighbours_Å": {"Ni–Ni": 2.44, "Ni–Pd": 2.52}, "neighbours": {"Ni1": "4 Pd at 2.52 Å and 8 Ni at 2.56 Å [cuboctahedron]", "Ni2": "10 Ni at 2.44 to 2.56 Å and 2 Pd at 2.56 Å [cuboctahedron]", "Ni3": "10 Ni (4 at 2.44, 4 at 2.52 and 2 at 2.56 Å) and 2 Pd at 2.56 Å [cuboctahedron]", "Pd": "12 Ni (4 at 2.52 and 8 at 2.56 Å) [cuboctahedron]"}, "shortest_distances_of_other_pairs_Å": {"Pd–Pd": 3.57}, "lowest_mixture_of_other_formulas": [{"formula": "Ni", "share_of_atoms": 0.778}, {"formula": "NiPd3", "space_group": "P4/mmm", "share_of_atoms": 0.222, "formation_energy_eV_per_atom": -0.023, "structure_is_by_analogy": true}], "energy_above_that_mixture_meV_per_atom": 33}, "notes_on_the_results": {"notes": ["The relaxed crystal is itself among the listed phases, one from Alexandria."]}, "run_times": {"relaxation_and_ground_state": ["The learned potential PET-OMat, first guess at the structure, which DFT may not use (6 atoms): 14 s on 4 vCPUs (Intel Xeon).", "r²SCAN single point, 6 runs (6 atoms): from 9 s (160 k-points, spin-polarised) to 23 s (1,344 k-points, spin-polarised) on 4 vCPUs, summing to 92 s.", "r²SCAN single point, 10 runs (spin-polarised): from 9 s (12 atoms, 324 k-points, light settings) to 38 s (12 atoms, 378 k-points, light settings) on 16 vCPUs, summing to 2.7 min.", "r²SCAN relaxation, 7 runs (spin-polarised): from 10 s (6 atoms, 576 k-points, 5 steps) to 72 s (12 atoms, 700 k-points, 4 steps) on 16 vCPUs, summing to 3.2 min.", "r²SCAN single point, 5 runs (6 atoms, 648 k-points, spin-polarised, light settings): 49 s to 7.4 min each on 4 vCPUs (AMD EPYC), summing to 15 min.", "r²SCAN single point, 14 runs (12 atoms, spin-polarised): from 24 s (324 k-points, light settings) to 3.8 min (336 k-points, light settings) on 16 vCPUs, summing to 30 min.", "r²SCAN single point with band energies (6 atoms, 1,344 k-points, bands at 485 k-points, spin-polarised): 20 s on 16 vCPUs (AMD EPYC).", "Together these used 11 vCPU-hours."]}}